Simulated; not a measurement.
{"formula": "BaF2", "space_group": "P6_3/mmc", "property": "phonon spectrum", "method": {"name": "harmonic phonons by finite displacements in r²SCAN", "program": "Our DFT code for the forces and phonopy 4.13 for the interpolation, with our own scripts for the force constants and sums", "known_error": "In our tests of r²SCAN, 11 of 136 crystals with a measured structure had an imaginary mode, and in 7 crystals whose lowest mode was at 20i to 73i cm⁻¹, VASP's lay within 9 cm⁻¹ of it."}, "notes": ["The force constants are from frozen waves at 12 distinct wavevectors, on a superlattice that is at least 17 Å across.", "The LO–TO splitting is from Born charges and ε∞ found by perturbation theory in our DFT code with r²SCAN.", "The optical frequencies at Γ are without the shift of the longitudinal modes.", "The zone's boundary is listed only where a wave doubles the cell.", "The dispersion's lines are in the reciprocal axes of the conventional cell, and run from Γ up to the wave that doubles the primitive cell. A point with * is interpolated, which is least sure for the lowest branches, and can make a real mode imaginary. At ζ = 0 the longitudinal modes have their shift for that direction.", "A negative frequency is an imaginary one.", "The remaining notes are on the crystal's structure and ground state.", "A real form can lie above another if it is made at high pressure or temperature. DFT can also misrank two forms, as r²SCAN puts rutile above anatase, and hcp Co above bcc.", "The gap of a halide in r²SCAN is typically 25 to 35% too narrow, by our tests."], "caution": "Some of these results are doubtful; see the notes after them.", "structure": {"cell": {"a": 4.403, "c": 6.009}, "sites": [["Ba", "2c", "1/3", "2/3", 0.25], ["F", "2a", 0, 0, 0], ["F", "2d", "1/3", "2/3", 0.75]], "relaxed_in": "r²SCAN", "starting_structure": "a calculated one from the Materials Project"}, "values": {"has_imaginary_modes": true, "most_imaginary_frequency_cm-1": -109, "most_imaginary_at": "M", "highest_frequency_cm-1": 404, "optical_frequencies_at_gamma_cm-1": [-38, 78, 78, 84, 127, 127, 132, 132, 145, 160, 268, 308, 308, 321, 321], "highest_longitudinal_frequency_at_gamma_cm-1": 404, "frequencies_at_zone_boundary_cm-1": {"M": [-109, 34, 51, 51, 84, 100, 107, 138, 140, 154, 171, 184, 198, 241, 302, 308, 339, 363], "L": [-56, -56, 42, 42, 62, 62, 147, 147, 150, 150, 185, 185, 220, 220, 305, 305, 349, 349], "A": [54, 54, 54, 54, 78, 78, 129, 129, 129, 129, 160, 160, 263, 263, 315, 315, 315, 315]}, "dispersion_cm-1": {"(ζ, 0, 0)": {"ζ = 0": [-38, 0, 0, 0, 78, 78, 84, 127, 132, 132, 145, 160, 245, 268, 308, 308, 321, 404], "ζ = 1/8*": [-31, -8, 22, 45, 66, 74, 94, 120, 132, 133, 157, 161, 238, 253, 308, 319, 322, 399], "ζ = 1/4": [-60, 6, 26, 60, 69, 80, 108, 128, 136, 141, 153, 179, 214, 240, 305, 315, 336, 386], "ζ = 3/8*": [-97, 23, 43, 61, 81, 98, 101, 139, 144, 150, 158, 192, 193, 239, 302, 311, 339, 371], "ζ = 1/2": [-109, 34, 51, 51, 84, 100, 107, 138, 140, 154, 171, 184, 198, 241, 302, 308, 339, 363]}, "(ζ, ζ, 0)": {"ζ = 0": [-38, 0, 0, 0, 78, 78, 84, 127, 132, 132, 145, 160, 245, 268, 308, 308, 321, 404], "ζ = 1/6*": [-57, -17, 34, 45, 73, 85, 103, 123, 136, 150, 161, 181, 214, 230, 308, 312, 339, 380], "ζ = 1/4": [-88, -48, 47, 59, 86, 89, 91, 138, 146, 163, 172, 187, 189, 232, 304, 308, 344, 362], "ζ = 1/3*": [-82, -82, 49, 72, 72, 99, 99, 140, 145, 171, 171, 184, 184, 234, 301, 307, 350, 350], "ζ = 1/2": [-109, 34, 51, 51, 84, 100, 107, 138, 140, 154, 171, 184, 198, 241, 302, 308, 339, 363]}, "(0, 0, ζ)": {"ζ = 0": [0, 0, 0, 78, 78, 84, 127, 127, 132, 132, 145, 147, 268, 269, 308, 308, 321, 321], "ζ = 1/8*": [15, 15, 23, 77, 77, 86, 127, 127, 132, 132, 146, 149, 268, 268, 309, 309, 320, 320], "ζ = 1/4": [29, 29, 45, 72, 72, 88, 127, 127, 131, 131, 150, 154, 266, 266, 310, 310, 319, 319], "ζ = 3/8*": [42, 42, 64, 64, 64, 86, 128, 128, 130, 130, 156, 159, 264, 264, 312, 312, 317, 317], "ζ = 1/2": [54, 54, 54, 54, 78, 78, 129, 129, 129, 129, 160, 160, 263, 263, 315, 315, 315, 315]}}, "density_of_states": {"bin_width_cm-1": 20, "percent_of_modes": [1, 3, 8, 8, 5, 5, 7, 8, 7, 8, 4, 5, 1, 0, 0, 11, 2, 7, 2, 0], "percent_imaginary": 7.6}, "mean_frequency_cm-1": null, "zero_point_energy_meV_per_atom": null, "vibrational_entropy_J_per_K_mol_atoms": null, "isochoric_heat_capacity_J_per_K_mol_atoms": null}, "measured": ["Measured on BaF2 (fluorite, Fm-3m): highest zone-centre phonon 240.9 cm⁻¹ (single crystal, 300 K, Raman spectroscopy).", "Measured on BaF2 (fluorite, Fm-3m): zone-centre LO phonon 326 cm⁻¹ (298 K).", "Measured on BaF2 (Fm-3m): zone-centre LO phonon 326 cm⁻¹ (infrared absorption)."], "ground_state": {"method": "r²SCAN", "program": "our DFT code", "energy_above_hull_meV_per_atom": 95, "magnetic_order": "none"}, "notes_on_the_results": {"notes": ["There are imaginary modes at 9 of the 12 wavevectors that were calculated. The lowest calculated mode is 109i cm⁻¹ at M. It has 100% of its kinetic energy on F. F moves furthest. So the crystal would distort at 0 K, unless zero-point motion prevents it. Heat can make such a structure stable, which harmonic phonons can't show.", "The sums over the modes don't count as values, since they need every mode to be real. With every imaginary mode, which is 7.6% of all, taken as a real one of the same size, the sums over the zone give a mean frequency of 168 cm⁻¹, a zero-point energy of 31.2 meV per atom, and at 298 K an entropy of 37.0 and a heat capacity of 23.2 J/(K·mol of atoms). The lowest gap in the spectrum runs from 269 to 301 cm⁻¹.", "The remaining notes are on the crystal's structure and ground state.", "The crystal lies 95 meV per atom above another structure of this formula, a measured one (COD 9009004) in space group Fm-3m."]}, "run_times": {"this_property": ["Our DFT code, r²SCAN single point, 16 runs: from 6 s (6 atoms, 192 k-points) to 24 s (12 atoms, 96 k-points) on 4 vCPUs (AMD EPYC), summing to 4.5 min.", "Our DFT code, r²SCAN single point, 29 runs (24 atoms, 48 k-points): 10 to 18 s each on 16 vCPUs (AMD EPYC), summing to 6.3 min.", "Our DFT code, r²SCAN DFPT permittivity and Born charges with their ground state (6 atoms, 100 k-points, further k-points of its own for the field's response): 14 s on 4 vCPUs (AMD EPYC).", "phonopy, phonon spectrum and thermal properties from given force constants (6 atoms): 2 s on 4 vCPUs (AMD EPYC).", "phonopy, phonon density of states from given force constants (6 atoms): 2 s on 4 vCPUs (AMD EPYC).", "phonopy, phonon dispersion from given force constants (6 atoms): 1 s on 4 vCPUs (AMD EPYC).", "Together these used 2.0 vCPU-hours."]}}